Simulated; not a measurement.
{"formula": "CaH2", "space_group": "P6_3/mmc", "property": "spin–orbit splittings at the band edges", "method": {"name": "r²SCAN with spin–orbit coupling", "program": "dft", "known_error": "In our tests on 11 semiconductors with no atom heavier than tellurium, r²SCAN's split-off energies were typically 5% under the measured ones (in Carrier and Wei, arXiv:cond-mat/0403409), while its gaps are usually too narrow, and its spin splittings have had only one test against measurement (Sakano et al., arXiv:1205.3005)."}, "notes": ["The bands, and so the gap, were made self-consistent with spin–orbit coupling, with no atom moved.", "The crystal has an inversion, which with time reversal keeps every level twofold, so no band's spins are split.", "The remaining notes are on the crystal's structure and ground state.", "A real form can lie above another if it is made at high pressure or temperature. DFT can also misrank two forms, as r²SCAN puts rutile above anatase, and hcp Co above bcc.", "The gap in r²SCAN is typically 20 to 30% too narrow, by our tests."], "structure": {"cell": {"a": 3.798, "c": 5.334}, "sites": [["Ca", "2c", "1/3", "2/3", 0.25], ["H", "2a", 0, 0, 0], ["H", "2d", "1/3", "2/3", 0.75]], "relaxed_in": "r²SCAN", "starting_structure": "a calculated one from the Materials Project"}, "values": {"r²SCAN_gap_without_the_coupling_eV": 1.11, "r²SCAN_gap_with_the_coupling_eV": 1.11, "valence_top_at": "Γ", "conduction_bottom_at": "H", "valence_spin_splitting_meV": 0, "valence_spin_splitting_coefficient_α_eV_Å": 0, "conduction_spin_splitting_meV": 0, "conduction_spin_splitting_coefficient_α_eV_Å": 0}, "ground_state": {"method": "r²SCAN", "program": "dft", "energy_above_hull_meV_per_atom": 61, "magnetic_order": "none"}, "notes_on_the_results": {"notes": ["Without the coupling, neither edge is a threefold level that lies clear of the other bands, so no split-off energy is given.", "The remaining notes are on the crystal's structure and ground state.", "The crystal's relaxation began in space group Cmcm with 6 atoms in the primitive cell, and ended within 0.03 Å of the higher symmetry of space group P6_3/mmc.", "The crystal lies 61 meV per atom above another structure of this formula, a measured one (COD 4103660) in space group Pnma."]}, "run_times": {"this_property": ["r²SCAN+SOC single point with band energies (6 atoms, 144 k-points, with a search for the band edges over many further k-points): 7 s on 16 vCPUs (AMD EPYC)."]}}